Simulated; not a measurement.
{"formula": "Sr5Ca3Si4", "space_group": "Pm", "property": "Bader charges", "method": {"name": "r²SCAN, with Bader's analysis of the density", "program": "our DFT code", "known_error": "In our tests on over 100 crystals, our DFT code's and VASP's mean charges of an element differed by 0.01 e in the median, and by about 0.3 e at most, in perchlorates, where our DFT code's match a calculation with all the electrons."}, "notes": ["Sites are numbered by element in the order of the structure's list, and are given only where an element's atoms differ by 0.05 e or more.", "A Bader charge is not an oxidation state: in a salt it's usually smaller, and in an alloy it also counts how the atoms share the space.", "Our own script averages the atoms' charges, and gives any maximum of the density on a bond between two like atoms of a non-metal or metalloid to those atoms."], "values": {"mean_charges_e": {"Sr": 1.28, "Ca": 1.29, "Si": -2.58}, "charges_of_unlike_sites_e": {"Sr1": 1.3, "Sr2": 1.22, "Sr3": 1.3, "Sr4": 1.3, "Sr5": 1.29}, "mean_basin_volumes_Å3": {"Sr": 22.9, "Ca": 16.4, "Si": 52.2}}, "structure": {"cell": {"a": 8.112, "b": 4.983, "c": 9.218, "beta": 90.7}, "sites": [["Sr", "1a", 0, 0, 0], ["Sr", "1a", 0.1273, 0, 0.3999], ["Sr", "1a", 0.4943, 0, 0.1363], ["Sr", "1b", 0.4601, 0.5, 0.4981], ["Sr", "1b", 0.9493, 0.5, 0.649], ["Ca", "1a", 0.62, 0, 0.7482], ["Ca", "1b", 0.329, 0.5, 0.894], ["Ca", "1b", 0.8246, 0.5, 0.244], ["Si", "1a", 0.2434, 0, 0.7261], ["Si", "1a", 0.7327, 0, 0.4264], ["Si", "1b", 0.2084, 0.5, 0.2074], ["Si", "1b", 0.7077, 0.5, 0.9245]], "relaxed_in": "r²SCAN", "starting_structure": "a calculated one from the Materials Project"}, "ground_state": {"method": "r²SCAN", "program": "our DFT code", "energy_above_hull_meV_per_atom": 4, "magnetic_order": "none"}, "notes_on_the_results": {"notes": ["The remaining notes are on the crystal's structure and ground state.", "At its size, the gap in r²SCAN is typically 20 to 40% too narrow, by our tests, and can be under half the real one."]}, "run_times": {"this_property": ["Our DFT code, r²SCAN single point with Bader charges (12 atoms, 96 k-points): 32 s on 4 vCPUs (AMD EPYC)."]}}